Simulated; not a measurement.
{"formula": "Y2Fe17C2", "space_group": "C2/m", "property": "orbital make-up of the electronic states", "method": {"name": "r²SCAN, with Löwdin's projections of the states", "program": "our DFT code", "known_error": "In our tests on 61 crystals, our DFT code and VASP agreed within 0.05 eV on a centre and 1 point on a share nine times in ten, but another choice of orbitals often changes a share by 10 to 60% of itself, and typically moves a centre by 0.1 eV, or by 0.3 for an early metal's d and 0.7 for a metal's p."}, "notes": ["Our DFT code projects the states on free atoms' orbitals, made orthogonal by Löwdin's method, and our own script averages over energy, so counts and shares are approximate.", "A shell's centre is the mean energy of the middle 80% of its filled states, over all its element's atoms, and its marks are the means around their 10% and 90% points. Its count includes its share of the bonds, so a formally empty shell has one too.", "Energies are from the Fermi level, and states are counted down to −12 eV, or −17 for Y 4d and C 2p. A shell may have gaps between its marks, so its centre is a mean and needn't be a level. Weight in a distant band can pull a mark far out, and the centre too.", "Densities of states are of both spins, and are converged to about 5%, except beside narrow peaks and in dips. Those at the Fermi level are averaged over about 0.1 eV, so beside a steep edge they take in its tail.", "The rest of the states lies in shells that aren't named, such as most elements' outer s, or in no orbital, as between the atoms. Most metals' empty p shells aren't projected on, so their neighbours' counts and shares take in part of that weight.", "The d shell of Y is wide enough to take in part of the neighbours' states, so its weight in the filled states and at the Fermi level can be too high.", "The remaining notes are on the crystal's structure and ground state.", "r²SCAN puts the magnetic metals Cr, Fe and Co too low in energy beside many of their compounds, so one that has been made can seem unstable, most of all where that element is among its competing phases.", "r²SCAN can give a metal moments that are too large, or that the real one lacks, and can choose the wrong order."], "structure": {"cell": {"a": 9.693, "b": 8.642, "c": 6.513, "beta": 98.36}, "sites": [["Y", "4i", 0.343, 0, 0.1611], ["Fe", "2a", 0, 0, 0], ["Fe", "4f", 0.25, 0.25, 0.5], ["Fe", "4h", 0, 0.292, 0.5], ["Fe", "4i", 0.0968, 0, 0.4047], ["Fe", "4i", 0.3445, 0, 0.6462], ["Fe", "8j", 0.0973, 0.2457, 0.1581], ["Fe", "8j", 0.1415, 0.1429, 0.782], ["C", "4e", 0.25, 0.25, 0]], "relaxed_in": "r²SCAN", "starting_structure": "a calculated one from the Materials Project"}, "values": {"filled_shells": {"Y 4d": {"electrons_per_atom": 2.3, "centre_eV": -2.58, "lower_mark_eV": -6.8, "upper_mark_eV": -0.6}, "Fe 3d": {"electrons_per_atom": 6.7, "centre_eV": -2.6, "lower_mark_eV": -4.6, "upper_mark_eV": -0.9}, "C 2p": {"electrons_per_atom": 3.5, "centre_eV": -4.57, "lower_mark_eV": -6.3, "upper_mark_eV": -1.4}}, "states_at_the_fermi_level_per_eV_per_atom": 0.47, "mean_states_per_eV_per_atom_in_ranges_from_the_fermi_level": {"−1.5 to 0 eV": 1.06, "−0.3 to 0 eV": 0.49, "0 to 0.3 eV": 0.52, "0 to 1.5 eV": 0.7}, "shares_at_the_fermi_level_percent": {"Fe 3d": 63, "C 2p": 12, "Y 4d": 9, "the rest": 16}, "states_at_the_fermi_level_per_eV_per_atom_of_its_element": {"Y 4d": 0.43, "Fe 3d": 0.37, "C 2p": 0.58}}, "ground_state": {"method": "r²SCAN", "program": "our DFT code", "energy_above_hull_meV_per_atom": 50, "magnetic_order": "ferromagnetic"}, "notes_on_the_results": {"notes": ["Within 1.5 eV of the Fermi level the density of states, per eV and atom and averaged over about 0.1 eV, is highest (1.65) at −1.30 eV. Within 1.5 eV of the Fermi level it is lowest (0.45) at −0.05 eV."]}, "run_times": {"this_property": ["Our DFT code, r²SCAN single point with density of states (21 atoms, 6×6×6 k-mesh, 10×10×10 k-mesh for the density of states, spin-polarised): 6.1 min on 16 vCPUs (Intel Xeon)."]}}